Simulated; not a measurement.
{"formula": "Zr6AgBi2", "space_group": "P-62m", "property": "Bader charges", "method": {"name": "r²SCAN, with Bader's analysis of the density", "program": "our DFT code", "known_error": "In our tests on over 100 crystals, our DFT code's and VASP's mean charges of an element differed by 0.01 e in the median, and by about 0.3 e at most, in perchlorates, where our DFT code's match a calculation with all the electrons."}, "notes": ["Sites are numbered by element in the order of the structure's list, and are given only where an element's atoms differ by 0.05 e or more.", "A Bader charge is not an oxidation state: in a salt it's usually smaller, and in an alloy it also counts how the atoms share the space.", "Our own script averages the atoms' charges, and gives any maximum of the density on a bond between two like atoms of a non-metal or metalloid to those atoms.", "Electrons between the atoms, as in an electride, count as an atom's unless the density has a maximum there.", "The values leave out spin–orbit coupling."], "structure": {"cell": {"a": 7.911, "c": 3.843}, "sites": [["Zr", "3f", 0.4019, 0, 0], ["Zr", "3g", 0.7507, 0, 0.5], ["Ag", "1a", 0, 0, 0], ["Bi", "2d", "1/3", "2/3", 0.5]], "relaxed_in": "r²SCAN", "starting_structure": "a calculated one from the Alexandria database"}, "values": {"mean_charges_e": {"Zr": 0.93, "Ag": -2.12, "Bi": -1.73}, "charges_of_unlike_sites_e": {"Zr1": 0.86, "Zr2": 1.0}, "mean_basin_volumes_Å3": {"Zr": 19.4, "Ag": 26.4, "Bi": 32.8}}, "ground_state": {"method": "r²SCAN", "program": "our DFT code", "energy_above_hull_meV_per_atom": 23, "magnetic_order": "none"}, "run_times": {"this_property": ["Our DFT code, r²SCAN single point with Bader charges (9 atoms, 637 k-points): 50 s on 4 vCPUs (AMD EPYC)."]}}